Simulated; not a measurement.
{"reaction": "[WOF(OH)₃]⁻ + H₂O + e⁻ ⇌ [WF(OH)₅]²⁻", "what": "Reduction of W(V) with 1 × fluoride, at a net charge of −1, to W(IV), with no proton", "ligand": {"name": "fluoride", "as_a_neutral_molecule": "HF", "SMILES_without_its_movable_protons,_and_with_its_donors_numbered": "[F-:1]"}, "about": "An equilibrium in water at 25 °C and infinite dilution, of the sort that decides what wet etches, cleans and polishes dissolve and keep in solution. A complex here has one central atom, and is given in its lowest form found, with whatever number of bound waters that has. Ions and ligands are crossed to fill series, so many of these species would really precipitate, polymerise or react further, or form too slowly to be seen, and none of that is considered.", "series": ["Reduction of M(V) with 1 × fluoride, at a net charge of −1, to M(IV), with no proton", "Reduction of W(V) with 1 × L, at a net charge of −1, to W(IV), with no proton", "Reduction of W(V) with n × fluoride, at a net charge of −1, to W(IV), with no proton", "Reduction of W(V) with 1 × fluoride, at a net charge of q, to W(IV), with no proton"], "method": {"solvent": "There are two models of the water, both inside a continuum. The fuller one gives each solute 12 explicit outer waters, beyond any that are bound to its centre. The other has no outer waters. The continuum has no hydrogen bonds, and hydrates small or highly charged ions too weakly, so without outer waters a reaction that neutralises charge is often too favourable by many powers of ten.", "structures": "The learned potential OrbMol-v2, with a cheap continuum and corrections from DFT, searched the number of bound waters, the donors, the protons' places, the shape and the conformation. The lowest forms were then relaxed in B3LYP-D4 by PySCF, in C-PCM water with SMD's radii, with def2-SVP on H to F, def2-TZVP on heavier atoms (less the main groups' f functions), and diffuse functions on N, chalcogens and halogens. They were ranked by their free energy in ωB97M-V, the main method, less 8 kJ/mol for each bound water, which is our estimate of its gain from outer waters. The lowest was given outer waters, as were any close second and any likely form with one or two more bound waters, which may last only among outer ones. The lowest of those was then taken, by that method and the potential's vibrations, or by DFT's own where those were in doubt. It's used in every method. The model with no outer waters uses the form from which that cluster was begun, which needn't be its own lowest. Except under its clusters, a species is described below as it is with no outer waters.", "outer_waters": "The learned potential searched about 250 arrangements of the outer waters on that form, and B3LYP-D4 relaxed the whole of the likeliest cluster in which the solute keeps its protons and ligands. Its vibrations are from one-sided differences of DFT's forces, less the potential's estimate of their anharmonic error. A solute X has the chemical potential of X(H₂O)₁₂, less that of (H₂O)₁₂ at a twelfth of the liquid's concentration. One minimum so stands for the liquid's many arrangements. Bound waters may come off as it relaxes, which leaves more than 12 outer ones, and those further ones are subtracted at water's own chemical potential. The solute's conformation isn't searched again among the waters, so it may keep an inner hydrogen bond that they would really open. A free ligand, or an ion with only water's ligands, usually has the mean of two or three independent searches. Any CCSD(T) value with outer waters is ωB97M-V's, plus what CCSD(T) changes in the reaction without them, in which each proton is for this counted as H₃O⁺ less H₂O. There is none if a species has another form among the waters.", "free_energies": "All methods share the terms for nuclear motion: a rigid rotor with B3LYP-D4's unscaled harmonic vibrations, from differences of its forces, with Grimme's free-rotor entropy for modes under about 100 cm⁻¹. Small imaginary wavenumbers, which waters' nearly free turns often give, count as real. The terms include the spin's multiplicity and the symmetry number, which for a complex and its clusters is that of its donors on the nearest ideal polyhedron, halved if it's chiral and its ligand isn't. A linear complex has the whole molecule's, if that is larger. Other forms, conformers and orbital degeneracy aren't counted. Solutes are at 1 mol/L, and water is the pure liquid.", "stand_ins": "So it searched again, with a closed-shell element standing in for the centre, for the forms and outer waters of [WOF(OH)₃]⁻, and for the forms and outer waters of [WF(OH)₅]²⁻. DFT relaxed both results with the real element, and the second was taken if it was clearly lower or a new form.", "energies": "Final energies are single points by PySCF, in the def2-TZVPD basis with density fitting, in SMD's continuum of water at 25 °C, with SMD18's radii for Br and I and at least 2 Å for each metal. Elements past Kr have def2's scalar-relativistic core potentials, and there is no other relativity, no spin–orbit coupling and no counterpoise correction. The second continuum is C-PCM, with 1.2 times the van der Waals radii (1.32 Å for H, and at least 2.4 Å for metals) and no surface tensions. The values in a vacuum are on the same structures. There most ions with two or more negative charges don't bind their last electrons, which only the basis holds in. Open shells are unrestricted. Several fillings of the centre's open shell were tried where its levels lie close.", "water": "With outer waters, a water molecule's chemical potential is the step from (H₂O)₁₂ to (H₂O)₁₃, by the means of about 16 searches of each. Without them, it's that of one molecule in the continuum, at 55.34 mol/L.", "protons": "With outer waters, the proton's chemical potential is calculated, as the step from (H₂O)₁₂ to H⁺(H₂O)₁₂. Without them it isn't calculated: its hydration free energy is −1112.5 kJ/mol, which Tissandier and colleagues derived from measurements (as given by Kelly, Cramer and Truhlar, J. Phys. Chem. B 111, 408).", "electrons": "The electron is at the standard hydrogen electrode, with H₂ gas at 1 bar calculated in the same method.", "properties": "Charges, spins and Wiberg's bond orders are of ωB97M-V's orbitals in SMD, in intrinsic atomic orbitals that are built on the free atoms' Hartree–Fock orbitals. The frontier levels are that calculation's too, where the lowest empty one is often a diffuse state, and the dipole is about the centre of mass.", "tests": "Of 464 species that were searched again with twice the starts, 13 came out over 14 kJ/mol lower with outer waters, which is 2.5 powers of ten in a constant, and 13 as much higher. The largest fall was 25 kJ/mol. Of 925 searches of outer waters on ions that had several, 1 ended over 25 kJ/mol above their middle one, or the lower of two. Such a stray is left out, but wouldn't be noticed in a complex with a ligand, which nearly always has only one. In 189 reactions with no outer waters, ωB97M-V/def2-QZVPPD was 2.9 kJ/mol from the main method on average (4.2% of their free energies' mean size). In 189 reactions with no outer waters, ωB97M-V by Psi4 was 0.9 kJ/mol from the main method on average (1.3% of their free energies' mean size).", "runs": "The runs below include those on rival forms, whose warnings needn't apply to the forms that are used."}, "results": [{"model": "with 12 outer waters", "equation": "[WOF(OH)₃]⁻ + H₂O + e⁻ ⇌ [WF(OH)₅]²⁻", "known_error": "Against 76 potentials that were measured, or follow from measured constants, ωB97M-V's values with 12 outer waters were 0.20 V off on average (34% of their mean size), with a mean error of +0.12. The other methods' average misses were: PBE0-D3(BJ) 0.19, r²SCAN-D4 0.31, CCSD(T) 0.08 (on 12). Between like-charged cases that differ only in the ion or the ligand, the 104 changes were off by 35% of their measured mean size, and 96% of the 83 of 0.2 V or more had the right sign. Within one oxidation state, the 46 changes were off by 14% of their measured mean size, and 100% of the 35 of 0.2 V or more had the right sign. The check of ωB97M-V, whose marks were 0.3 V, 50% and 85%, was passed. For the 4 with this case's charges, the mean error was +0.44. Too few have this ion or this ligand to give an error for those.", "scatter": "Independent searches of one solute's outer waters scatter by about 6 kJ/mol, which here is a standard deviation of about 0.08 in the value.", "standard potential against the hydrogen electrode, in V": {"ωB97M-V": -1.28, "PBE0-D3(BJ)": -1.43, "r²SCAN-D4": -1.53}, "agreement": "The 3 methods agree in sign, and span 0.25, or 20% of ωB97M-V's value. They share the structures and the model of the water, whose errors aren't in that spread."}, {"model": "with no outer waters", "equation": "[WOF(OH)₃]⁻ + H₂O + e⁻ ⇌ [WF(OH)₅]²⁻", "known_error": "Against 76 potentials that were measured, or follow from measured constants, ωB97M-V's values with no outer waters were 0.47 V off on average (83% of their mean size), with a mean error of +0.43. The other methods' average misses were: PBE0-D3(BJ) 0.36, r²SCAN-D4 0.27, LC-ωPBE-D3(BJ) 0.44, CCSD(T) 0.29 (on 12). Between like-charged cases that differ only in the ion or the ligand, the 104 changes were off by 29% of their measured mean size, and 99% of the 83 of 0.2 V or more had the right sign. Within one oxidation state, the 46 changes were off by 18% of their measured mean size, and 100% of the 35 of 0.2 V or more had the right sign. The check of ωB97M-V, whose marks were 0.3 V, 50% and 85%, was missed. For the 4 with this case's charges, the mean error was +0.18. Too few have this ion or this ligand to give an error for those.", "standard potential against the hydrogen electrode, in V": {"ωB97M-V": -1.77, "PBE0-D3(BJ)": -2.09, "r²SCAN-D4": -2.19, "LC-ωPBE-D3(BJ)": -1.9}, "agreement": "The 4 methods agree in sign, and span 0.42, or 24% of ωB97M-V's value. They share the structures and the model of the water, whose errors aren't in that spread.", "in_another_continuum": {"ωB97M-V in C-PCM": -1.95}}], "free_energy's_parts_kJ_per_mol, with H₂ as the reductant": {"ωB97M-V energy in a vacuum": 1882.3, "ωB97M-V SMD solvation": -601.7, "the protons' cited hydration": -1112.5, "B3LYP-D4 nuclear motion, with spin and symmetry": 2.6, "total with no outer waters": 170.6, "ωB97M-V change to the model with outer waters": -47.5, "total with 12 outer waters": 123.1}, "species": [{"species": "[WOF(OH)₃]⁻", "spin": "doublet", "spins_tried": ["doublet"], "ωB97M-V_⟨S²⟩": 0.754, "coordination_number": 5, "shape": "distorted trigonal bipyramidal", "opposite_each_other": ["F and OH"], "bonds_to_the_centre": [{"donor": "F", "B3LYP-D4_lengths_Å": [1.989], "ωB97M-V_bond_orders": [0.53]}, {"donor": "O", "B3LYP-D4_lengths_Å": [1.733], "ωB97M-V_bond_orders": [1.67]}, {"donor": "OH", "B3LYP-D4_lengths_Å": [1.976, 1.976, 1.978], "ωB97M-V_bond_orders": [0.7, 0.7, 0.7]}], "ωB97M-V_charges_e": {"W": 1.96, "F": -0.64, "OH, on average": -0.51, "O": -0.78}, "ωB97M-V_spin_on_the_centre": 0.95, "most_positive_proton": {"on": "O", "ωB97M-V_charge_e": 0.39, "B3LYP-D4_bond_length_Å": 0.97}, "ωB97M-V_levels_eV": {"highest filled": -7.411, "lowest empty": 0.856}, "ωB97M-V_dipole_D": 6.27, "ωB97M-V_SMD_solvation_energy_kJ_per_mol": -287.2, "B3LYP-D4_zero_point_energy_kJ_per_mol": 116.8, "symmetry_number": 1, "searched": {"relaxations by the learned potential": 264, "constitutions ranked by DFT": 12, "forms that DFT began to relax": 14}, "other_forms": [{"form": "[WOF(OH)₃(H₂O)]⁻", "spin": "doublet", "shape": "octahedral", "donors": {"F": 1, "O": 1, "OH": 3, "H₂O": 1}, "free_energy_above_it_with_no_outer_waters_kJ_per_mol": {"ωB97M-V": 7.0, "PBE0-D3(BJ)": 13.1, "r²SCAN-D4": 7.5, "LC-ωPBE-D3(BJ)": 10.2}}], "B3LYP-D4_harmonic_wavenumbers_cm⁻¹": "82 194 210 234 246 254 260 345 390 420 496 551 558 609 747 807 901 932 3760 3763 3768", "B3LYP-D4_atoms_Å": "W 0.000 0.000 0.000; F -1.756 0.900 0.246; O 0.626 1.397 1.250; O 0.417 0.365 -1.642; O -1.109 -1.630 0.139; O 1.538 -1.027 0.701; H 1.496 1.210 1.636; H -0.640 -2.470 0.266; H 1.532 -1.987 0.559", "forms_compared_with_outer_waters": {"about": "Each is from its own search, and as DFT left it. Their free energies are by ωB97M-V and the learned potential's vibrations, and are unsure by about 10 kJ/mol. ", "forms": [{"form": "[WOF(OH)₃]⁻", "spin": "doublet", "shape": "trigonal bipyramidal", "donors": {"F": 1, "OH": 3, "O": 1}, "free_energy_kJ_per_mol": 0}, {"form": "[WOF(OH)₃(H₂O)]⁻", "spin": "doublet", "shape": "octahedral", "donors": {"F": 1, "O": 1, "OH": 3, "H₂O": 1}, "free_energy_kJ_per_mol": 13}]}, "its_clusters_with_outer_waters": [{"hydrogen_bonds_given_to_the_outer_waters": 3, "hydrogen_bonds_taken_from_them": 7, "ωB97M-V_charge_on_them_e": -0.28, "B3LYP-D4_bonds_to_the_centre_Å": {"F": [1.998], "O": [1.726], "OH": [1.966, 1.981, 1.999]}, "ωB97M-V_chemical_potential_less_that_with_no_outer_waters_kJ_per_mol": 2.4}], "the_first_cluster's_B3LYP-D4_atoms_Å": "W 0.000 0.000 0.000; F -1.685 1.074 0.027; O 0.641 1.430 1.188; O 0.490 0.169 -1.646; O -1.238 -1.505 0.355; O 1.413 -1.180 0.780; H 1.575 1.426 1.520; H -0.774 -2.357 0.554; H 1.227 -2.133 0.663; O -0.190 -3.715 3.579; H -1.120 -3.561 3.805; H 0.239 -2.824 3.641; O -3.185 -2.674 -1.105; H -2.537 -2.133 -0.585; H -4.035 -2.548 -0.656; O 1.119 -1.310 3.541; H 0.525 -0.552 3.757; H 1.246 -1.230 2.566; O 3.754 -1.638 4.183; H 2.786 -1.461 4.090; H 4.086 -0.932 4.758; O -0.394 3.943 1.440; H -1.026 3.876 2.171; H -0.039 3.025 1.337; O -1.872 -5.067 -0.604; H -2.439 -5.661 -0.090; H -2.429 -4.270 -0.782; O -2.589 -1.010 2.695; H -2.099 -1.262 1.873; H -2.683 -1.829 3.203; O -0.675 0.803 3.667; H -1.409 0.217 3.373; H -0.283 1.136 2.832; O 4.041 -0.847 1.490; H 4.051 -1.193 2.410; H 3.119 -1.020 1.176; O 0.149 -3.825 0.833; H -0.527 -4.378 0.375; H -0.019 -3.917 1.801; O 3.215 1.688 2.065; H 3.620 0.802 1.882; H 3.231 1.774 3.030; O -4.226 0.502 0.938; H -3.913 -0.075 1.663; H -3.386 0.763 0.510"}, {"species": "[WF(OH)₅]²⁻", "spin": "triplet", "spins_tried": ["triplet", "singlet"], "ωB97M-V_⟨S²⟩": 2.006, "coordination_number": 6, "shape": "octahedral", "opposite_each_other": ["F and OH", "OH and OH", "OH and OH"], "bonds_to_the_centre": [{"donor": "F", "B3LYP-D4_lengths_Å": [2.046], "ωB97M-V_bond_orders": [0.46]}, {"donor": "OH", "B3LYP-D4_lengths_Å": [1.999, 2.026, 2.026, 2.103, 2.105], "ωB97M-V_bond_orders": [0.69, 0.64, 0.64, 0.51, 0.51]}], "ωB97M-V_charges_e": {"W": 1.74, "F": -0.69, "OH, on average": -0.61}, "ωB97M-V_spin_on_the_centre": 1.83, "most_positive_proton": {"on": "O", "ωB97M-V_charge_e": 0.374, "B3LYP-D4_bond_length_Å": 0.97}, "ωB97M-V_levels_eV": {"highest filled": -6.27, "lowest empty": 0.94}, "ωB97M-V_dipole_D": 4.69, "ωB97M-V_SMD_solvation_energy_kJ_per_mol": -919.7, "B3LYP-D4_zero_point_energy_kJ_per_mol": 169.4, "symmetry_number": 4, "searched": {"relaxations by the learned potential": 528, "constitutions ranked by DFT": 20, "forms that DFT began to relax": 28}, "other_forms": [{"form": "[WO₂F(OH)]²⁻", "spin": "singlet", "shape": "square planar", "donors": {"F": 1, "OH": 1, "O": 2}, "free_energy_above_it_with_no_outer_waters_kJ_per_mol": {"ωB97M-V": 18.6, "PBE0-D3(BJ)": 6.1, "r²SCAN-D4": -0.1, "LC-ωPBE-D3(BJ)": 45.4}}], "B3LYP-D4_harmonic_wavenumbers_cm⁻¹": "140 144 150 153 164 171 186 197 204 221 266 280 352 410 417 421 461 474 496 584 688 703 710 735 753 3748 3760 3763 3789 3789", "B3LYP-D4_atoms_Å": "W 0.000 0.000 0.000; F 2.008 0.356 0.164; O 0.029 -0.387 1.988; O 0.234 0.301 -1.990; O -1.978 -0.249 -0.147; O 0.336 -2.056 -0.304; O -0.312 2.052 0.343; H -0.063 0.408 2.537; H 0.184 1.234 -2.250; H -2.242 -1.167 -0.315; H 0.423 -2.278 -1.243; H -1.250 2.288 0.327", "its_clusters_with_outer_waters": [{"hydrogen_bonds_given_to_the_outer_waters": 4, "hydrogen_bonds_taken_from_them": 9, "ωB97M-V_charge_on_them_e": -0.69, "B3LYP-D4_bonds_to_the_centre_Å": {"F": [2.046], "OH": [1.99, 2.024, 2.027, 2.107, 2.116]}, "ωB97M-V_chemical_potential_less_that_with_no_outer_waters_kJ_per_mol": -43.0}], "the_first_cluster's_B3LYP-D4_atoms_Å": "W 0.000 0.000 0.000; F 1.789 0.919 0.378; O -0.021 -0.481 1.966; O 0.257 0.512 -1.944; O -1.776 -0.832 -0.335; O 1.000 -1.809 -0.409; O -0.957 1.840 0.420; H -0.452 0.165 2.547; H -0.369 1.181 -2.303; H -1.765 -1.807 -0.394; H 1.272 -1.884 -1.338; H -1.858 1.882 0.065; O 0.812 -1.584 -3.522; H 0.546 -0.789 -2.985; H 0.038 -2.165 -3.502; O 2.264 -3.187 1.534; H 1.885 -2.672 0.772; H 1.490 -3.287 2.121; O -0.933 -3.649 -0.014; H -0.171 -3.044 -0.232; H -0.944 -3.613 0.963; O 1.879 2.490 2.570; H 0.932 2.453 2.844; H 1.907 1.910 1.775; O -1.760 2.134 -3.051; H -2.451 1.762 -2.456; H -1.709 3.091 -2.828; O 0.373 3.904 -0.654; H -0.103 3.135 -0.229; H 0.863 4.352 0.070; O 1.911 4.968 1.435; H 1.938 4.094 1.907; H 1.438 5.562 2.037; O -0.366 -3.010 2.710; H -0.763 -3.057 3.591; H -0.277 -2.035 2.498; O -3.529 0.933 -1.276; H -4.335 0.534 -1.634; H -2.971 0.174 -0.948; O -0.858 2.312 2.995; H -1.330 3.124 3.230; H -0.982 2.197 2.000; O -1.417 4.842 -2.399; H -0.752 4.611 -1.694; H -2.170 5.221 -1.922; O 2.703 1.361 -2.786; H 1.817 1.048 -2.468; H 2.739 1.082 -3.712"}], "run_times": ["a search by a learned potential (OrbMol-v2, with a cheap continuum), with single points and forces by B3LYP-D4 in C-PCM water in PySCF, 3 runs (12 to 15 atoms): 169 to 199 s each on 8 vCPUs (AMD EPYC).", "relaxation of the likeliest forms by B3LYP-D4 in C-PCM water, in PySCF, 6 runs (12 to 15 atoms): 356 to 520 s each on 8 vCPUs (AMD EPYC).", "a search by a learned potential (OrbMol-v2, with a cheap continuum and a closed-shell stand-in for the centre), with single points and forces by B3LYP-D4 in C-PCM water in PySCF, 3 runs (12 atoms): 111 to 203 s each on 8 vCPUs (AMD EPYC, Intel Xeon).", "a search by a learned potential (OrbMol-v2, with a cheap continuum), with single points by B3LYP-D4 in C-PCM water in PySCF (3 atoms): 18 s on 8 vCPUs (AMD EPYC).", "relaxation of the likeliest forms by B3LYP-D4 in C-PCM water, in PySCF (3 atoms): 17 s on 4 vCPUs (AMD EPYC).", "vibrations by B3LYP-D4 in C-PCM water, in PySCF, 4 runs (2 to 9 atoms): 5 to 324 s each on 4 vCPUs (AMD EPYC, Intel Xeon).", "def2-TZVPD single points in PySCF, in four functionals in SMD water, and in ωB97M-V also in C-PCM and a vacuum, 12 runs (2 to 12 atoms): 5 to 592 s each on 4 vCPUs (AMD EPYC).", "vibrations by B3LYP-D4 in C-PCM water, in PySCF, 2 runs (12 atoms): 143 to 145 s each on 16 vCPUs (Intel Xeon).", "a search of outer waters by a learned potential (OrbMol-v2, with a cheap continuum), 3 runs (45 to 48 atoms): 564 to 735 s each on 32 vCPUs (AMD EPYC, Intel Xeon).", "relaxation with outer waters by B3LYP-D4 in C-PCM water, in PySCF, 6 runs (45 to 48 atoms): 819 to 3,285 s each on 16 vCPUs (AMD EPYC, Intel Xeon).", "a search of outer waters by a learned potential (OrbMol-v2, with a cheap continuum), with a closed-shell stand-in for the centre, 3 runs (45 to 48 atoms): 698 to 967 s each on 32 vCPUs (Intel Xeon).", "def2-TZVPD single points in PySCF, in three functionals in SMD water, 3 runs (45 to 48 atoms): 1,175 to 1,413 s each on 16 vCPUs (AMD EPYC, Intel Xeon).", "vibrations with outer waters by B3LYP-D4 in C-PCM water, in PySCF, 4 runs (45 to 48 atoms): 1,512 to 2,260 s each on 32 vCPUs (AMD EPYC, Intel Xeon).", "relaxation by B3LYP-D4 in C-PCM water, in PySCF (2 atoms): 17 s on 4 vCPUs (AMD EPYC)."]}